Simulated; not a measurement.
{"formula": "PdTi4S8", "space_group": "C2/m", "property": "orbital make-up of the electronic states", "method": {"name": "r²SCAN, with Löwdin's projections of the states", "program": "our DFT code", "known_error": "In our tests on 61 crystals, our DFT code and VASP agreed within 0.05 eV on a centre and 1 point on a share nine times in ten, but another choice of orbitals often changes a share by 10 to 60% of itself, and typically moves a centre by 0.1 eV, or by 0.3 for an early metal's d and 0.7 for a metal's p."}, "notes": ["Our DFT code projects the states on free atoms' orbitals, made orthogonal by Löwdin's method, and our own script averages over energy, so counts and shares are approximate.", "A shell's centre is the mean energy of the middle 80% of its filled states, over all its element's atoms, and its marks are the means around their 10% and 90% points. Its count includes its share of the bonds, so a formally empty shell has one too.", "Energies are from the Fermi level, and states are counted down to −12 eV, or −17 for Ti 3d and S 3p. A shell may have gaps between its marks, so its centre is a mean and needn't be a level. Weight in a distant band can pull a mark far out, and the centre too.", "Densities of states are of both spins, and are converged to about 5%, except beside narrow peaks and in dips. Those at the Fermi level are averaged over about 0.1 eV, so beside a steep edge they take in its tail.", "The rest of the states lies in shells that aren't named, such as most elements' outer s, or in no orbital, as between the atoms. Most metals' empty p shells aren't projected on, so their neighbours' counts and shares take in part of that weight."], "structure": {"cell": {"a": 11.853, "b": 6.877, "c": 8.294, "beta": 134.64}, "sites": [["Pd", "2a", 0, 0, 0], ["Ti", "4h", 0, 0.2556, 0.5], ["Ti", "4i", 0.2576, 0, 0.5141], ["S", "4i", 0.0318, 0, 0.7334], ["S", "4i", 0.4628, 0, 0.2572], ["S", "8j", 0.215, 0.2494, 0.2591]], "relaxed_in": "r²SCAN", "starting_structure": "a calculated one, made by putting other elements into a structure from the Materials Project or the Crystallography Open Database and relaxing it with the learned potential PET-OMat"}, "values": {"filled_shells": {"Pd 4d": {"electrons_per_atom": 8.9, "centre_eV": -3.02, "lower_mark_eV": -5.3, "upper_mark_eV": -0.9}, "Ti 3d": {"electrons_per_atom": 2.7, "centre_eV": -3.44, "lower_mark_eV": null, "upper_mark_eV": -0.8}, "S 3p": {"electrons_per_atom": 4.6, "centre_eV": -3.69, "lower_mark_eV": -5.6, "upper_mark_eV": -1.7}}, "states_at_the_fermi_level_per_eV_per_atom": 0.2, "mean_states_per_eV_per_atom_in_ranges_from_the_fermi_level": {"−1.5 to 0 eV": 0.33, "−0.3 to 0 eV": 0.2, "0 to 0.3 eV": 0.27, "0 to 1.5 eV": 0.81}, "shares_at_the_fermi_level_percent": {"Ti 3d": 53, "S 3p": 27, "Pd 4d": 15, "the rest": 6}, "states_at_the_fermi_level_per_eV_per_atom_of_its_element": {"Pd 4d": 0.37, "Ti 3d": 0.34, "S 3p": 0.085}}, "ground_state": {"method": "r²SCAN", "program": "our DFT code", "energy_above_hull_meV_per_atom": 0, "magnetic_order": "none"}, "notes_on_the_results": {"notes": ["Part of Ti 3d lies far down, among the s bands, which pull its lower mark down to −8.3 eV, so that isn't given as a value.", "Within 1.5 eV of the Fermi level the density of states, per eV and atom and averaged over about 0.1 eV, is highest (1.85) at +1.45 eV. Within 1.5 eV of the Fermi level it is lowest (0.076) at −1.00 eV."]}, "run_times": {"this_property": ["Our DFT code, r²SCAN single point with density of states (13 atoms, 7×7×7 k-mesh, 13×13×13 k-mesh for the density of states): 61 s on 16 vCPUs (AMD EPYC)."]}}